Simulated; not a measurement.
{"material": "NiAl(110) on SrO-ended SrTiO₃(001) (cubic perovskite structure)", "family": "metal films on oxides and halides", "design": {"metal": "NiAl(110)", "substrate": "SrTiO3(001):SrO"}, "interface": "NiAl(110) on SrO-ended SrTiO₃(001) (cubic perovskite structure)", "metal_structure": "caesium chloride", "model": "A clean film on a clean face, at 0 K. It is strained to a common cell with at least six of its atoms to a layer, and never to a smaller one or a multiple of that, even where the two lattices match, so it usually meets the face at many different sites. The work of adhesion is the work to part them, or twice the metal's surface energy if that is less. The contact angle follows from it by the Young–Dupré equation.", "method": "r²SCAN+rVV10 with PAW at 450 eV, in the DFT code. The learned potential PET-MAD searched for the face's reconstruction and the film's placing, and DFT relaxed the lowest that it found, with the ceramic's lower half held and the film's outer layers rigid. There is no dipole correction. Each material's crystal and surface energy, and an insulator's band edges, were calculated once beforehand, and aren't among this design's timed runs.", "check_against_measurements": {"summary": "The work of adhesion was compared with published wetting, mostly read at second hand (Harding 1970, Ogino 1973, Li 1992, Gladkikh 2015, and others). Nearly all is of liquid drops, whose works were divided by 0.78, the median ratio of the liquids' measured tensions to the calculated surface energies. On 46 pairs, changes were 0.73 J/m² off, against 0.84 for predicting none, but changes of substrate alone were no better than predicting none, and Fe, Co and Ni on silica came out about 1 J/m² too low. So the least change is supported only for a change of metal. A single contact angle, fitted to all pairs, does better, at 0.60. Pairs that reacted in the laboratory were left out, though some are allowed here, such as Ti on MgO. The angle was not scored, and the height and the barrier are unchecked. Three pairs that were found later, on Y₂O₃ and BaTiO₃, were missed by 0.4 to 0.6 J/m², and leave those figures nearly as they are. Only 16 of the listed crystals were compared, so the rest are unchecked, as are films of Sb, Bi and compounds.", "properties": {"work of adhesion": {"bar": "missed, with an error in a change of 0.73 J/m² where at most 0.45 was allowed, and 73% of signs right where 80% were needed", "least_change_taken_as_resolved": "0.8 J/m²"}}, "failed": {"a work of adhesion's change between two substrates": "an error in a change of 0.68 J/m², against a bar of 0.45 and 0.60 for predicting no change"}}, "warnings": ["A barrier below about 1 eV may be no barrier at all, since r²SCAN's Fermi level stops near its own conduction edge, which lies up to 0.8 eV below HSE06's.", "There is no Hubbard U, and no spin unless the metal is a magnet, so electrons that pass to the oxide's cations are poorly described.", "The film is perfectly ordered, and none of its elements is let gather at a face. Its contact angle is only formal."], "caution": "Some of these results are doubtful; see the notes after them.", "work_of_adhesion_J_per_m2": 1.0, "work_to_part_J_per_m2": 1.0, "work_to_part_before_sides_relax_J_per_m2": 1.87, "work_to_part_by_PET_MAD_J_per_m2": 0.64, "contact_angle_degrees": 120, "metal_surface_energy_J_per_m2": 2.0, "ceramic_surface_energy_mean_of_both_faces_J_per_m2": 1.43, "first_layer_above_highest_ceramic_atom_angstrom": 2.51, "first_layer_to_nearest_ceramic_atom": {"Al–Sr": {"least_angstrom": 3.17, "mean_angstrom": 3.19}, "Al–O": {"least_angstrom": 1.85, "mean_angstrom": 2.78}, "Al–Ti": {"least_angstrom": 4.03, "mean_angstrom": 4.66}, "Ni–Sr": {"least_angstrom": 3.35, "mean_angstrom": 3.52}, "Ni–O": {"least_angstrom": 3.37, "mean_angstrom": 3.43}, "Ni–Ti": {"least_angstrom": 5.04, "mean_angstrom": 5.16}}, "in_the_top_angstrom_of_a_cell_of_the_bare_face": "1 O and 1 Sr", "area_angstrom2": 45.6, "film_principal_strains": [0.023, -0.0355], "angle_as_laid_between_film_shortest_in_plane_bond_and_face_shortest_repeat_degrees": 11.3, "k_mesh": [5, 3, 1], "electron_barrier_with_HSE06_edges_eV": 0.26, "ceramic_HSE06_gap_on_its_mesh_eV": 3.36, "barrier_range_over_the_middle_atoms_eV": 0.45, "barrier_definition": "The bulk's HSE06 conduction edge, lined up on the electrostatic potential at the slab's middle atoms, less the slab's r²SCAN+rVV10 Fermi level. The range is the span of those atoms' line-ups. That span is between single sites of a thin, relaxed slab, and isn't the mean's error. In 173 test designs the innermost atoms alone moved the mean by at most about 0.25 eV.", "bulk_HSE06_and_r2SCAN_edges_seconds_on_16_CPUs": 19, "crystals": ["NiAl is indexed in Pm-3m, with a = 2.857 Å, as DFT relaxed it. It started from the Crystallography Open Database's entry 9008802, which PET-MAD relaxed first."], "structure_relaxed_by_PET_MAD": {"cell_angstrom": [[3.897, 3.897, 0.0], [-7.794, 3.897, 0.0], [0.0, 0.0, 29.768]], "elements": ["Sr", "Sr", "Sr", "O", "O", "O", "Ti", "Ti", "Ti", "O", "O", "O", "O", "O", "O", "Sr", "Sr", "Sr", "O", "O", "O", "Ti", "Ti", "Ti", "O", "O", "O", "O", "O", "O", "Sr", "Sr", "Sr", "O", "O", "O", "Ti", "Ti", "Ti", "O", "O", "O", "O", "O", "O", "Al", "Al", "Al", "Al", "Ni", "Ni", "Ni", "Ni", "Al", "Al", "Al", "Al", "Ni", "Ni", "Ni", "Ni", "Al", "Al", "Al", "Al", "Ni", "Ni", "Ni", "Ni", "Al", "Al", "Al", "Al", "Ni", "Ni", "Ni", "Ni"], "positions_angstrom": [[-3.9, 3.893, 15.042], [-3.862, 7.755, 15.145], [-0.044, 3.934, 15.145], [-2.129, 2.133, 15.487], [-1.949, 5.841, 15.135], [2.132, 1.77, 15.485], [-1.957, 1.949, 13.306], [-1.955, 5.844, 13.342], [-5.848, 5.841, 13.308], [0.026, 5.833, 13.254], [-3.922, 5.856, 13.251], [0.001, 1.951, 13.52], [-1.937, 3.872, 13.25], [-5.858, 3.922, 13.256], [1.951, 3.898, 13.519], [-3.901, 3.896, 11.295], [0.022, -0.026, 11.29], [-0.028, 3.921, 11.291], [-1.879, 1.878, 11.407], [-1.946, 5.847, 11.302], [1.879, 2.017, 11.407], [-1.949, 1.949, 9.406], [-1.949, 5.846, 9.406], [1.948, 1.949, 9.406], [-3.897, 1.949, 9.406], [-3.897, 5.846, 9.406], [0.0, 1.949, 9.406], [-1.949, 3.897, 9.406], [-5.846, 3.897, 9.406], [1.948, 3.897, 9.406], [-3.884, 3.912, 7.338], [0.014, 0.015, 7.338], [0.014, 3.912, 7.338], [-1.96, 1.939, 7.431], [-1.96, 5.836, 7.431], [1.937, 1.939, 7.431], [-1.901, 1.997, 5.595], [-1.901, 5.894, 5.595], [1.996, 1.997, 5.595], [-0.046, 5.808, 5.501], [-3.943, 5.808, 5.501], [-0.046, 1.911, 5.501], [-1.991, 3.857, 5.5], [-5.888, 3.857, 5.5], [1.906, 3.857, 5.5], [1.606, 6.19, 17.31], [-1.602, 9.4, 17.307], [3.389, 8.309, 18.252], [-3.384, 7.288, 18.253], [1.949, 3.897, 18.23], [-0.9, 6.897, 18.14], [3.898, 5.849, 18.231], [0.905, 8.7, 18.139], [2.926, 4.872, 20.201], [0.001, 7.799, 20.161], [4.87, 6.825, 20.203], [-1.947, 5.849, 20.148], [0.505, 5.38, 20.233], [-2.417, 8.3, 20.235], [2.42, 7.293, 20.233], [-0.503, 10.216, 20.235], [1.463, 6.334, 22.248], [-1.46, 9.257, 22.248], [3.412, 8.283, 22.248], [-3.408, 7.308, 22.248], [1.95, 3.898, 22.248], [-0.972, 6.821, 22.248], [3.899, 5.847, 22.248], [0.976, 8.77, 22.248], [2.925, 4.873, 24.268], [0.002, 7.796, 24.268], [4.873, 6.821, 24.268], [-1.947, 5.847, 24.268], [0.489, 5.36, 24.268], [-2.434, 8.283, 24.268], [2.438, 7.308, 24.268], [-0.485, 10.231, 24.268]]}, "structure_relaxed_by_DFT": {"cell_angstrom": [[3.897, 3.897, 0.0], [-7.794, 3.897, 0.0], [0.0, 0.0, 29.768]], "elements": ["Sr", "Sr", "Sr", "O", "O", "O", "Ti", "Ti", "Ti", "O", "O", "O", "O", "O", "O", "Sr", "Sr", "Sr", "O", "O", "O", "Ti", "Ti", "Ti", "O", "O", "O", "O", "O", "O", "Sr", "Sr", "Sr", "O", "O", "O", "Ti", "Ti", "Ti", "O", "O", "O", "O", "O", "O", "Al", "Al", "Al", "Al", "Ni", "Ni", "Ni", "Ni", "Al", "Al", "Al", "Al", "Ni", "Ni", "Ni", "Ni", "Al", "Al", "Al", "Al", "Ni", "Ni", "Ni", "Ni", "Al", "Al", "Al", "Al", "Ni", "Ni", "Ni", "Ni"], "positions_angstrom": [[-3.898, 3.897, 15.029], [-3.861, 7.757, 15.118], [-0.038, 3.934, 15.118], [-2.128, 2.127, 15.462], [-1.95, 5.845, 15.116], [2.127, 1.771, 15.461], [-1.955, 1.956, 13.302], [-1.948, 5.846, 13.325], [-5.839, 5.839, 13.302], [0.022, 5.835, 13.236], [-3.922, 5.855, 13.236], [-0.002, 1.948, 13.492], [-1.94, 3.873, 13.236], [-5.857, 3.92, 13.237], [1.947, 3.896, 13.492], [-3.897, 3.897, 11.292], [0.02, -0.02, 11.291], [-0.02, 3.917, 11.291], [-1.881, 1.879, 11.39], [-1.95, 5.845, 11.29], [1.879, 2.017, 11.39], [-1.949, 1.949, 9.406], [-1.949, 5.846, 9.406], [1.948, 1.949, 9.406], [-3.897, 1.949, 9.406], [-3.897, 5.846, 9.406], [0.0, 1.949, 9.406], [-1.949, 3.897, 9.406], [-5.846, 3.897, 9.406], [1.948, 3.897, 9.406], [-3.884, 3.912, 7.338], [0.014, 0.015, 7.338], [0.014, 3.912, 7.338], [-1.96, 1.939, 7.431], [-1.96, 5.836, 7.431], [1.937, 1.939, 7.431], [-1.901, 1.997, 5.595], [-1.901, 5.894, 5.595], [1.996, 1.997, 5.595], [-0.046, 5.808, 5.501], [-3.943, 5.808, 5.501], [-0.046, 1.911, 5.501], [-1.991, 3.857, 5.5], [-5.888, 3.857, 5.5], [1.906, 3.857, 5.5], [1.611, 6.184, 17.302], [-1.61, 9.405, 17.301], [3.384, 8.31, 18.217], [-3.383, 7.281, 18.217], [1.949, 3.898, 18.214], [-0.892, 6.904, 18.138], [3.898, 5.848, 18.214], [0.894, 8.687, 18.138], [2.932, 4.865, 20.168], [0.001, 7.796, 20.151], [4.863, 6.83, 20.169], [-1.948, 5.847, 20.106], [0.508, 5.383, 20.192], [-2.413, 8.303, 20.192], [2.414, 7.289, 20.192], [-0.506, 10.21, 20.192], [1.463, 6.334, 22.206], [-1.46, 9.257, 22.206], [3.411, 8.283, 22.206], [-3.408, 7.308, 22.206], [1.95, 3.898, 22.206], [-0.973, 6.821, 22.206], [3.898, 5.847, 22.206], [0.976, 8.77, 22.206], [2.924, 4.873, 24.227], [0.002, 7.796, 24.227], [4.873, 6.821, 24.227], [-1.947, 5.847, 24.227], [0.489, 5.36, 24.227], [-2.434, 8.283, 24.227], [2.437, 7.308, 24.227], [-0.486, 10.231, 24.227]]}, "notes_on_the_results": {"known_limit": "Some atoms of the film's first layer have been pulled away from its other layers, to over 1.3 times their distance as laid. Parting the film just behind that layer wasn't calculated.", "warnings": ["The ceramic's highest atom, from which the height is taken, is one O that stands 0.22 Å higher than the top of the bare face. It needn't have risen alone."]}, "run_times": ["search of a film's placings with PET-MAD (77 atoms): 51 s on 16 vCPUs (AMD EPYC).", "r²SCAN+rVV10 relaxation of a slab, 5 runs (32 to 77 atoms): 51 to 185 s each on 16 vCPUs (AMD EPYC).", "r²SCAN+rVV10 levels of a slab (77 atoms): 56 s on 16 vCPUs (AMD EPYC)."]}